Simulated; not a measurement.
{"fragment": "SiHI2", "formula": "SiHI2", "covered_by": "CH2CHCH2*, 7 in the cell, or 4.4 a nm²", "face": "MnP-type RhSi(011)", "about": "Part of a network of reactions for the thermal atomic layer deposition of RhSi on itself. The slab was cut from the crystal at rev-vdW-DF2's lattice (a = 5.570, b = 3.107, c = 6.393 Å), and is 7.0 Å thick, with its lowest 50% of atoms held and Si outermost. In rev-vdW-DF2 it had the lowest surface energy of 38 endings of 9 low-index faces that aren't polar, each in its smallest cell, at chemical potentials midway between those of the film's equilibria with its two neighbouring solids. In rev-vdW-DF2's tests of this slab with Cl, CO and an adatom, a finer k-mesh than the energies' moved an energy of adsorption by up to 0.02 eV (1.2%), and more held layers by 0.05 eV (3.8%), where the percentages are of those energies' mean size. The film is taken to be this form of the crystal, though it may grow in another, or be amorphous.", "method": "Plane-wave PAW DFT in our DFT code. rev-vdW-DF2 made the structures and vibrations, from starts that learned potentials proposed, and r²SCAN+rVV10, optB88-vdW and RPBE are single points on those structures. optB88-vdW is close kin to rev-vdW-DF2, so their agreement shows little. RPBE has no dispersion, so it binds large fragments too weakly, to the slab and to each other. A star marks what is adsorbed. Energies are electronic, with no zero-point energy unless they say so. PET-MAD ran with D3 dispersion. The slab is Rh48Si48, with its lowest 48 atoms held, in a cell of 1.58 nm² by 25 Å, with a dipole correction. Its k-mesh is 2×2 shifted for structures and 2×2 shifted for energies, which are extrapolated from a Gaussian smearing of 0.2 eV. Each energy had a search for lower electronic states. rev-vdW-DF2's also tested for a magnet, and the other methods have spin only where it found one. In a bond or a structure the slab's atoms are marked (s) and the layer's (l), and z is from the slab's highest atom under the layer alone. Atoms count as bonded within 1.22 times the sum of their covalent radii plus 0.1 Å, and hollows of different stacking aren't told apart. Wavenumbers are with the slab held still, so by the reduced mass the stretch of a bond to one of its atoms is too low, by up to about half where that atom is much the lighter. The layer is held still too, so the stretch of a heavy atom's bond to one of its light atoms can be several times too low. The layer's copies are spectators, and whatever the equation names is added to them. Every structure has that same count, which stay whole on the slab but are arranged anew, and its energy is taken against the layer alone, as its own search arranged it, which needn't be the lowest way. What is added can squeeze the spectators into the rest of a small cell, which can cost more than on a wide face at this coverage. Only a metal atom that is added, bare or in a complex, may bond to spectators, and not if one of its ligands is their like. Any other bond to one counts as another species, and so as another step. Whether such a layer would form, or last at a process's temperature, isn't tested here.", "the_layer_alone_in_rev-vdW-DF2": {"copies_by_their_bonds": {"C to 1 Si": 4, "C to 1 Rh (×2); C to 1 Si": 2, "C to 1 Rh; C to 1 Si (×2)": 1}}, "known_errors": ["Against 9 binding energies of H, O and small molecules on Ru, Rh and Ir, derived from measurements, the mean absolute error was 0.33 eV (29% of the mean size) in rev-vdW-DF2, 0.49 (43%) in r²SCAN+rVV10, 0.33 (29%) in optB88-vdW and 0.29 (25%) in RPBE. In rev-vdW-DF2, all of them were too strong. RPBE's error is mostly that of NH₃ and two alkanes, which it binds too weakly or not at all. In rev-vdW-DF2, 7 differences between them of over 0.2 eV (0.61 on average) were 25% off, and 100% had the right sign. So rev-vdW-DF2 missed our pass mark (0.2 eV and 25%, with differences under 50% off and 85% right in sign). Trends between faces are barely tested. No measured case had a halogen, a precursor or a large ligand, or was on Mo or a compound.", "That check is of clean faces. Among spectators only two values were checked, water's binding among O on Ru and CO's barrier to burning among O on Rh (with 0.44 of a layer, against the measured 0.5), and the mean absolute error was 0.18 eV (20% of the mean size) in rev-vdW-DF2, 0.33 (37%) in r²SCAN+rVV10, 0.18 (21%) in optB88-vdW and 0.27 (30%) in RPBE. These are too few for a pass.", "A lower arrangement may exist. A fragment that is no step's reactant has seldom had such a start.", "Of 161 random states and tops on covered faces, a search twice as long from another seed found one lower by over 0.1 eV for 29 (18%), by 1.12 eV at most, and only a higher one for 25. It found one for 1 of the 2 that had none.", "In 14 random cases with no spin in the narrower cells, VASP's r²SCAN+rVV10 gave the saddles' heights over their two ends within 0.008 eV of this program's on average (1.0% of their mean size), and 0.04 eV at worst."], "search": "The learned potential PET-MAD relaxed 64 starts, and then 48 changes to the lowest. Some were set aside, as it bonded to a spectator (11 starts); it broke up (8 starts); one of the slab's atoms left its site (1 start). Another learned potential relaxed the lowest again. DFT relaxed 5 of the proposed structures.", "reaction": "2 HI(g) + SiH4(g) → SiHI2* + 2.5 H2(g)", "its_energy_eV": {"covered": {"rev-vdW-DF2": -2.12, "r²SCAN+rVV10": -2.32, "optB88-vdW": -2.17, "RPBE": -0.37, "range": "1.95 eV, 112% of their mean size (0.20 eV without RPBE)", "signs": "agree"}, "clean": {"rev-vdW-DF2": -3.23, "r²SCAN+rVV10": -3.42, "optB88-vdW": -3.19, "RPBE": -2.04}}, "rise_from_the_clean_face_eV": {"rev-vdW-DF2": 1.11, "r²SCAN+rVV10": 1.1, "optB88-vdW": 1.03, "RPBE": 1.67, "range": "0.64 eV, 52% of their mean size (0.08 eV without RPBE)", "signs": "agree"}, "in_rev-vdW-DF2": {"bonded": "Si to 2 Rh; H to 1 Rh; I to 2 Rh", "bonded_on_the_clean_face": "Si to 2 Rh; H to 1 Rh; I to 1 Si", "bonds_to_the_slab_Å": {"Si2–Rh(s)": [2.3, 2.41], "H3–Rh(s)": [1.75], "I4–Rh(s)": [2.76, 2.91]}, "own_bonds_Å": {"I1–Si2": 2.54, "Si2–H3": 1.66, "Si2–I4": 2.68}, "bader_charge_e": 0.23, "bader_charges_e": {"I1": -0.42, "Si2": 1.25, "H3": -0.43, "I4": -0.17}, "work_function_eV": {"the_layer_alone": 4.34, "with_it": 4.34}, "wavenumbers_cm-1": "47 50 72 84 101 115 244 266 388 591 1066 1524", "to_the_nearest_spectators_Å": ["I4–H(l) 2.77", "I1–H(l) 2.84", "I1–H(l) 2.94"], "structure_Å": "I1 0.00 0.00 3.52; Si2 -0.02 -0.72 1.08; H3 1.39 -1.60 1.14; I4 -1.28 -3.05 1.49; Rh(s) -0.52 0.51 -0.79; Rh(s) 1.57 -1.41 -0.59; Rh(s) 0.00 -3.97 -0.96; Rh(s) -2.70 -2.99 -0.88; H(l) 0.07 -5.36 2.24; H(l) 2.56 -0.06 2.30; H(l) -1.43 2.35 2.49"}, "doubts": ["Some of these results are doubtful; see the notes after them."], "notes_on_the_results": {"doubts": ["In rev-vdW-DF2 3 of 5 starts of SiHI2* on the clean face didn't stay as they were. The lowest of those became SiHI* + I*, 0.43 eV below the given state, which may be short-lived."]}, "run_times": ["a search for a fragment's layers with the learned potential PET-MAD (208 atoms): 9,397 s on 16 vCPUs (AMD EPYC).", "anneals by molecular dynamics, and relaxations with a learned potential, and not DFT (152 atoms): 125 s on one shared H100.", "relaxations with a learned potential, and not DFT, 2 runs (152 to 156 atoms): 2 to 3 s each on one shared H100.", "rev-vdW-DF2 relaxation of a slab in our DFT code, 10 runs (152 to 156 atoms): 181 to 844 s each on 16 vCPUs (AMD EPYC, Intel Xeon).", "rev-vdW-DF2 single point on a slab in our DFT code, with a search for lower electronic states, 3 runs (152 to 156 atoms): 43 to 392 s each on 16 vCPUs (AMD EPYC).", "a search for a fragment's poses with the learned potential PET-MAD (100 atoms): 357 s on 16 vCPUs (AMD EPYC).", "a search for a fragment's poses among spectators with the learned potential PET-MAD (156 atoms): 1,264 s on 16 vCPUs (AMD EPYC).", "r²SCAN+rVV10 single point on a slab in our DFT code, with a search for lower electronic states, 2 runs (152 to 156 atoms): 252 to 292 s each on 16 vCPUs (AMD EPYC, Intel Xeon).", "optB88-vdW single point on a slab in our DFT code, with a search for lower electronic states, 2 runs (152 to 156 atoms): 57 to 68 s each on 16 vCPUs (AMD EPYC).", "RPBE single point on a slab in our DFT code, with a search for lower electronic states, 2 runs (152 to 156 atoms): 32 to 49 s each on 16 vCPUs (AMD EPYC).", "rev-vdW-DF2 force constants of an adsorbate by finite differences in our DFT code (156 atoms): 691 s on 16 vCPUs (Intel Xeon)."]}